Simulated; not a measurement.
{"material": "amorphous Ni₆₅Ti₃₅", "nominal_atomic_percent": {"Ni": 65.0, "Ti": 35.0}, "how_its_cells_were_made": "The learned potential PET-MAD-S 1.6 cooled 6 melts of about 100 atoms (starting temperature 1600 to 1800 K) at 13 to 41 K/ps, with its pressure corrected to DFT's, to 45% of their starting temperature, and then to 300 K in a few ps. VASP, in r²SCAN at one k-point, without spin, then relaxed each glass's atoms and volume at 0 K. So fast a quench leaves more disorder than a real glass has, and the composition may really crystallise or unmix.", "cell": "Number 5 of 5. One cell's values scatter about the glass's.", "atoms_in_the_cell": {"Ni": 65, "Ti": 35}, "structure": {"method": "A learned potential's quench, relaxed in r²SCAN by VASP.", "cubic_cell_side_angstrom": 10.744, "positions_angstrom": {"Ni": [[4.9, 10.22, 2.89], [2.65, 2.94, 8.04], [6.78, 7.85, 8.07], [6.63, 7.49, 10.37], [7.06, 5.15, 8.07], [0.25, 4.94, 9.67], [8.26, 6.58, 6.46], [5.87, 10.61, 5.31], [3.19, 1.96, 1.59], [1.83, 9.27, 9.46], [9.79, 0.46, 6.79], [7.07, 8.7, 3.46], [6.82, 3.03, 3.53], [0.08, 5.36, 3.02], [4.13, 3.6, 0.01], [2.95, 3.7, 3.34], [2.28, 8.14, 3.95], [9.89, 3.97, 1.15], [8.06, 5.7, 0.43], [8.27, 9.15, 9.65], [9.35, 3.48, 3.86], [1.76, 0.76, 8.41], [7.74, 0.68, 0.37], [3.19, 7.6, 5.97], [1.66, 2.84, 10.39], [7.64, 2.73, 7.53], [6.01, 10.08, 9.59], [3.95, 6.16, 3.24], [0.88, 3.52, 4.61], [8.46, 7.76, 1.72], [2.94, 7.52, 8.25], [10.22, 1.18, 4.32], [1.27, 8.89, 1.02], [3.77, 10.16, 8.66], [8.45, 1.08, 9.0], [5.85, 1.02, 7.79], [7.25, 3.4, 1.09], [5.78, 2.4, 5.8], [6.53, 6.3, 4.13], [4.97, 4.47, 4.82], [4.95, 6.3, 8.61], [6.03, 6.84, 1.83], [1.87, 6.82, 2.11], [3.83, 8.21, 1.84], [3.14, 3.21, 5.72], [10.61, 8.06, 9.7], [8.82, 10.1, 2.87], [6.95, 8.37, 5.74], [3.38, 10.06, 5.07], [1.86, 6.95, 10.4], [2.16, 1.44, 4.07], [9.64, 8.56, 7.41], [6.87, 0.57, 3.12], [0.28, 0.15, 2.32], [1.04, 4.33, 6.97], [0.92, 10.08, 4.68], [10.14, 1.61, 0.14], [9.76, 2.89, 6.13], [3.98, 6.04, 0.68], [8.86, 7.13, 4.14], [9.43, 4.69, 7.72], [4.01, 10.4, 0.59], [6.28, 2.47, 9.69], [3.28, 5.35, 6.96], [0.4, 7.68, 5.5]], "Ti": [[1.6, 9.42, 6.92], [5.66, 1.53, 1.2], [5.15, 4.35, 2.28], [10.36, 10.39, 8.93], [1.14, 1.67, 6.19], [4.53, 1.81, 3.86], [0.71, 6.6, 7.76], [0.75, 2.54, 2.33], [7.95, 1.41, 5.22], [2.79, 5.06, 9.29], [1.59, 0.48, 0.23], [0.02, 8.18, 3.05], [5.08, 3.67, 7.71], [2.13, 5.63, 4.76], [5.96, 5.01, 10.3], [8.75, 1.8, 2.24], [10.72, 2.58, 8.55], [4.28, 8.19, 10.17], [3.96, 1.52, 9.63], [2.05, 4.66, 1.27], [3.81, 1.02, 6.64], [9.24, 9.42, 5.12], [5.54, 6.32, 6.32], [7.49, 4.31, 5.64], [8.17, 5.18, 2.71], [7.58, 10.15, 7.46], [10.41, 6.47, 0.8], [2.59, 10.22, 2.7], [10.1, 5.41, 5.39], [8.77, 6.7, 9.01], [4.9, 9.02, 7.06], [4.87, 8.25, 4.15], [9.66, 9.71, 0.74], [8.58, 3.61, 9.81], [6.53, 9.37, 1.16]]}}, "density": {"method": "The volume that VASP's r²SCAN gave after the learned potential's quench.", "known_error": "Against 31 measured amorphous metals it was 3% high on average, and its root-mean-square error in a change was 9%.", "g_per_cm3": 7.35}, "resistivity": {"method": "Calculated by the Kubo–Greenwood formula, in r²SCAN without spin, by our plane-wave PAW DFT code, at 500 eV on a shifted 3×3×3 mesh. The formula's delta function is broadened to a half-width of 0.1 eV at 1/e of its height. The conductivity is averaged over the axes. The structure is VASP's relaxed one, with no thermal motion, so the temperature enters only by the Fermi function. Spin–orbit coupling, localisation beyond the cell, and a real sample's impurities, voids and surfaces are left out.", "known_error": "It narrowly missed our bar on 93 measured amorphous metals with under 40% of Mn, Fe and Co. It was about 10% low on average, and the root-mean-square error of the logarithm was 26% (32% among films), against 53% for one constant. By a split made afterwards, the 71 that are based on transition metals give 21% against 28%, with 83% of clearly different pairs in the right order, where our bar is 85%. All ten that measure over 300 µΩ cm came out at 0.4 to 0.7 of that. Only one of the 93 held nitrogen, and none was a boride or phosphide of an early transition metal.", "cautions": ["Some of these results are doubtful; see the notes after them."], "at_300_k_microohm_cm": 192.0, "at_other_broadenings_microohm_cm": {"0.05 eV": 186.0, "0.2 eV": 195.0, "0.4 eV": 186.0}, "notes_on_the_results": {"cautions": ["In this cell, Bragg reflections are stronger than in most of our glasses, and such partial order can lower the resistivity.", "Among the checked alloys that were calculated at 100 to 200 µΩ cm, one constant did as well as this method (22%), so a small difference from another such alloy may not be real."]}}, "density_of_states": {"method": "Our sums over the same levels, in r²SCAN without spin, by our plane-wave PAW DFT code, each broadened by exp(−x²/s²) with s = 0.15 eV, and counting both spins.", "known_error": "It wasn't checked against measurements. A measured Sommerfeld coefficient is larger than the bare one, by the electrons' coupling to vibrations and spins.", "at_the_fermi_level_per_ev_and_atom": 0.73}, "run_times": ["r²SCAN ground state and Kubo–Greenwood sums in our DFT code (100 atoms): 276 s on 16 vCPUs (AMD EPYC)."]}